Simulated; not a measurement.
{"formula": "Zr2RhIr3Si4", "space_group": "P-4m2", "property": "optical response and colour of a metal", "method": {"name": "r²SCAN", "program": "dft", "known_error": "In our tests on 21 metals, its reflectance near 633 nm missed the measured one by 4 percentage points in the median, but by 19 to 28 in copper, TiN and AuAl₂, and in an earlier test by 38 in VN."}, "notes": ["The spectrum is that of independent particles, without local fields or spin–orbit coupling. The free electrons' damping isn't calculated, but taken as 0.1 eV. The transitions between bands are smeared by 0.1 eV, and their lifetimes, which would smooth peaks and dips, are left out.", "A reflectance is a flat surface's at normal incidence, and the colour is that of its mirror reflection in daylight. They and ε are means over polarisations. The film is free-standing and has that mean ε, and the sunlight is AM1.5G. The sphere is far smaller than the wavelength, and a value for a range is a mean over photon energy. The dip is the lowest clear local minimum from 390 to 750 nm, and its place is only rough.", "The lowest plasmon is taken as the first energy at which ε₁ rises through zero with an ε₂ under 2, or under 5 if that zero is sharp. The strongest peak of energy loss can lie far higher. Over 8 eV ε₁ often grazes zero, so the plasmon can be many eV wide, and another zero could have counted. Its energy hasn't been tested against measurement."], "structure": {"cell": {"a": 4.02, "c": 9.703}, "sites": [["Zr", "2g", 0, 0.5, 0.2535], ["Rh", "1a", 0, 0, 0], ["Ir", "1b", 0.5, 0.5, 0], ["Ir", "2g", 0, 0.5, 0.6295], ["Si", "1c", 0.5, 0.5, 0.5], ["Si", "1d", 0, 0, 0.5], ["Si", "2g", 0, 0.5, 0.8669]], "relaxed_in": "r²SCAN", "starting_structure": "a calculated one from the Alexandria database"}, "values": {"unscreened_plasma_energy_of_free_electrons_eV": 3.72, "least_unscreened_plasma_energy_over_polarisations_eV": 2.51, "polarisation_of_plasmon_and_onset": "across c", "lowest_plasmon_eV": 21.48, "interband_onset_eV": null, "reflectance_percent": {"450 nm": 49, "550 nm": 49, "633 nm": 46, "650 nm": 47}, "permittivity_at_633_nm": {"ε1": 5.8, "ε2": 17}, "dip_in_reflectance": {"wavelength_nm": 610, "reflectance_percent": 46}, "interband_ε2": {"0.5 eV": 52, "0.75 eV": 30, "1 eV": 21, "1.25 eV": 24, "1.5 eV": 20, "2 eV": 16, "3 eV": 14, "5 eV": 10}, "colour_CIELAB": {"L*": 75, "a*": -3, "b*": 0, "C*": 3}, "sunlight_absorbed_by_an_opaque_piece_percent": 48, "daylight_through_a_10_nm_film_percent": 24, "width_of_hyperbolic_range_eV": 0.0, "absorption_of_a_small_sphere_in_water_um2_per_um3": {"400 to 700 nm": 13, "700 to 1350 nm": 5.9}, "mean_interband_ε2_from_800_to_2500_nm": 27}, "ground_state": {"method": "r²SCAN", "program": "dft", "energy_above_hull_meV_per_atom": 26, "magnetic_order": "none"}, "notes_on_the_results": {"notes": ["The free electrons' plasma energy is 3.72 eV (4.2 across c and 2.5 along c). The plasmon is given for light polarised across c, where the crystal conducts best. That polarisation's ε₁ first rises through zero at 0.98 eV, but with an ε₂ of 18 that is too damped to count as a plasmon. The lowest zero that is sharp, or has little loss, is the plasmon at 21.48 eV.", "For light polarised across c, the ε₂ of the transitions between bands is already over 1 at 0.3 eV, the lowest energy that is looked at, so no onset is given. A clear window, in which it stays under 1 just above the plasmon, is looked for only where the plasmon lies under 5 eV.", "At 633 nm, depending on the polarisation, it reflects 44% across c and 52% along c, a contrast of 8 points.", "The absorption of a small sphere of it in water has no strong, clear peak between 0.5 and 5 eV, but rises to 43 μm² per μm³ by 5 eV. The sphere's plasmon needs ε₁ near −3.5 and a small ε₂.", "From 5.98 eV to 7.79 eV, ε₁ is negative for one polarisation and positive for another, and that is the widest of several such stretches. But to count as hyperbolic it has to be larger in size than ε₂ in both, and no such range is 0.05 eV wide. Within that stretch it comes nearest at 7.01 eV, where ε is 1.0 + 6.6i across c and −0.91 + 5.5i along c."]}, "run_times": {"this_property": ["r²SCAN single point with independent-particle optics (10 atoms, 384 k-points, 192-point k-mesh for the optics, 134 bands, k·p interpolation between the k-points): 76 s on 4 vCPUs (AMD EPYC)."]}}